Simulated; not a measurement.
{"formula": "Os", "space_group": "P6_3/mmc", "property": "relaxed structure and ground state", "method": {"name": "PBE", "program": "dft", "in_general": "The crystal is relaxed with density functional theory in a plane-wave PAW code, using PBE, a GGA functional, with spin. DFT starts from a learned potential's guess (PET-MAD or PET-OMat) where that lies near the starting structure, and from the starting structure too where the guess goes far. A few collinear magnetic orders are tried wherever a moment survives, and the relaxation keeps the starting symmetry unless such an order lowers it. All this is at 0 K, for perfectly ordered crystals, without zero-point energy, spin–orbit coupling, a Hubbard U or long-range dispersion forces."}, "values": {"volume_Å3_per_atom": 14.28, "density_g_per_cm3": 22.13, "formation_energy_eV_per_atom": 0.0, "band_gap_eV": 0.0, "magnetic_order": "none"}, "structure": {"cell": {"a": 2.754, "c": 4.346}, "sites": [["Os", "2c", "1/3", "2/3", 0.25]], "relaxed_in": "PBE", "starting_structure": "a measured one from the Crystallography Open Database", "before_relaxation": {"space_group": "P6_3/mmc", "cell": {"a": 2.734, "c": 4.32}, "sites": [["Os", "2c", "1/3", "2/3", 0.25]]}}, "measured": ["Measured at an unlisted temperature: a = 2.734 Å and c = 4.320 Å (Zapiski Vserossijskogo Mineralogicheskogo Obshchestva 127, 41, 1998; COD 9017843). The relaxed volume is 2.1% larger."], "notes_on_the_results": {"notes": ["Relaxed Os: space group P6_3/mmc, 2 atoms in the primitive cell, 14.28 Å³ per atom, 22.13 g/cm³", "Neighbours: Os has 12 Os (6 at 2.69 and 6 at 2.75 Å) [anticuboctahedron].", "Formation energy: 0.000 eV per atom, from hcp Os (space group P6_3/mmc).", "Magnetism: no moments. No lower state came from starting with parallel spins.", "Band gap (PBE): none, so it is a metal. The density of states at the Fermi level, averaged over about 0.1 eV, is 0.62 per eV per atom."]}, "run_times": {"this_calculation": ["PBE single point, 3 runs (2 atoms): from 2 s (2,250 k-points, light settings) to 7 s (2,250 k-points, spin-polarised, light settings) on 4 vCPUs (Intel Xeon), summing to 13 s.", "PBE relaxation, 2 runs (2 atoms): 17 s (3,888 k-points, 5 steps) and 24 s (8,640 k-points, 4 steps) on 4 vCPUs (Intel Xeon).", "PBE single point with band energies (2 atoms, 1,764 k-points, bands at 502 k-points): 8 s on 4 vCPUs (Intel Xeon).", "Together these used 4.1 vCPU-minutes."]}}